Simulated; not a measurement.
{"formula": "NiSi2", "space_group": "Fm-3m", "property": "Seebeck coefficient against doping and temperature", "of": {"carriers": "holes"}, "method": {"name": "Boltzmann equation at a constant relaxation time, on HSE06's bands with spin–orbit coupling, as our own script fitted them to its levels and r²SCAN's", "program": "The DFT code and BoltzTraP2 26.3.1", "known_error": "In our tests on five undoped semimetals at 300 K, it had the wrong sign in two, and missed the measured coefficients by 8 to 79 μV/K, while it gave another, Fe₂VAl, a false gap of about 1 eV. In later tests with the DFT code on ScAs and WSi₂, whose bands overlap by over 1 eV, it had the right signs, and missed their small coefficients by up to 7 μV/K. Our only test on a doped crystal whose bands overlap by over 0.1 eV in r²SCAN was Cu₃SbSe₄, which is really a semiconductor, and there it missed measured coefficients by up to 370 μV/K."}, "notes": ["Each mass is that of one parabolic band with as many holes and the same conductivity or Seebeck coefficient. Those are of the holes alone, and count the undoped crystal's own among them.", "While one sign of carrier conducts, the coefficient depends on how the relaxation time changes with energy, and not on its length. The second set of values has scattering in proportion to the density of states, which in doped crystals missed measurements by more, nearly always falling short, and sometimes had the wrong sign. Among undoped semimetals it had the measured sign in CoSi, NbP, NbAs, TaAs and ScAs, but on r²SCAN's bands not in Fe₂VAl.", "Doping only moves the Fermi level in the static crystal's bands, which is crude at 10²¹ per cm³. Phonon drag and polarons are left out, and whether the crystal can be so doped or so heated isn't calculated."], "caution": "Some of these results are doubtful; see the notes after them.", "structure": {"cell": {"a": 5.384}, "sites": [["Ni", "4a", 0, 0, 0], ["Si", "8c", 0.25, 0.25, 0.25]], "relaxed_in": "r²SCAN", "starting_structure": "a measured one from the Crystallography Open Database"}, "values": {"seebeck_coefficient_microvolt_per_K": null}, "ground_state": {"method": "r²SCAN", "program": "dft", "energy_above_hull_meV_per_atom": 0, "magnetic_order": "none"}, "notes_on_the_results": {"notes": ["The interpolation puts a band edge 47 meV beyond every calculated level, which is more than our check allows. So the figures are only a guide, and aren't counted as this crystal's values.", "The bands are r²SCAN's, corrected by a fit to HSE06's own levels at 84 k-points. Near the edges the fit misses a point that is left out of it by about 13 meV, on average.", "The bands have an overlap of 2.44 eV, against an overlap of 2.09 eV in r²SCAN with spin–orbit coupling. A narrow gap or an overlap can change much with the method, and these results with it.", "Within 0.3 eV of their top, the valence bands have maxima at Γ (one valley, shared by 2 bands).", "BoltzTraP2 interpolated the bands from 760 k-points that symmetry leaves distinct, and misses further points in and around the overlap by about 10 meV.", "If the real crystal has a gap, even HSE06 may leave it too narrow or closed, since the structure was relaxed without one, which can move the bonds that set it.", "The undoped crystal's own electrons and holes change the coefficient by 10 μV/K or more up to 10²¹ per cm³ at 300 K, up to 10²¹ at 600 K and up to 10²¹ at 900 K, and the second set's often at heavier doping and lower temperature too. Those values, of which some even have their sign reversed, hang on the overlap, and on giving electrons and holes the same relaxation time.", "The undoped values hang on the overlap, and the coefficient above all on the assumption that electrons and holes have the same relaxation time. At 900 K the two sets disagree even in its sign, so the bands alone don't settle it.", "No doping that was calculated gives the coefficient the carriers' own sign, so they have no power factor."]}, "run_times": {"this_property": ["r²SCAN+SOC single point with band energies, 8 runs (3 atoms, 11×11×11 k-mesh): from 6 s (bands at 16 k-points) to 16 s (bands at 251 k-points) on 4 vCPUs (AMD EPYC), summing to 79 s.", "Gaussian-process model of a hybrid's correction to the bands, 4 runs: 1 to 2 s each on 4 vCPUs (Intel Xeon), summing to 7 s.", "HSE06+SOC single point with band energies, 3 runs (3 atoms, 6×6×6 k-mesh, light settings): from 1.7 min (bands at 20 k-points) to 2.4 min (bands at 28 k-points) on 16 vCPUs (AMD EPYC), summing to 5.9 min.", "BoltzTraP2, band interpolation and Boltzmann transport (3 atoms, 7 bands, 760 irreducible k-points): 49 s on 4 vCPUs (Intel Xeon).", "BoltzTraP2, band interpolation and search for valleys (3 atoms, 7 bands, 760 irreducible k-points): 47 s on 4 vCPUs (Intel Xeon).", "Together these used 1.8 vCPU-hours."]}}